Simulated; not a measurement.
{"formula": "Mg2Si", "space_group": "Pnma", "property": "plasma frequency and Fermi velocity", "method": {"name": "r²SCAN", "program": "The DFT code and BoltzTraP2 26.3.1", "known_error": "In our tests on 28 metals, its plasma frequencies missed the measured ones by 13% in the median and were mostly too high, most of all in the magnets Fe and FeSn, at 1.7 and 2.6 times the measured."}, "notes": ["BoltzTraP2 interpolated the bands from 405 irreducible k-points. The sums over the Fermi surface are at 300 K, without spin–orbit coupling. The plasma frequency is Drude's, unscreened. All electrons are taken to have one mean free path λ, which isn't calculated. Correlations that make electrons heavier are left out."], "values": {"plasma_frequency_eV": 2.19, "rms_fermi_velocity_1e5_m_per_s": 5.48, "resistivity_times_mean_free_path_1e-16_ohm_m2": 61.3, "lowest_plasma_frequency_eV": 1.85, "highest_plasma_frequency_eV": 2.45, "resistivity_times_mean_free_path_along_best_axis_1e-16_ohm_m2": 51.9, "resistivity_times_mean_free_path_along_worst_axis_1e-16_ohm_m2": 80.0}, "structure": {"cell": {"a": 6.993, "b": 4.197, "c": 7.992}, "sites": [["Mg", "4c", 0.0315, 0.25, 0.1661], ["Mg", "4c", 0.1402, 0.25, 0.5612], ["Si", "4c", 0.253, 0.25, 0.8759]], "relaxed_in": "r²SCAN", "starting_structure": "a calculated one from the Open Quantum Materials Database"}, "ground_state": {"method": "r²SCAN", "program": "dft", "energy_above_hull_meV_per_atom": 89, "magnetic_order": "none"}, "notes_on_the_results": {"notes": ["The plasma frequency is 2.45 eV along a, 2.23 along b and 1.85 along c, with a root mean square of 2.19.", "The resistivity times λ is 51.9 × 10⁻¹⁶ Ω m² along a, 58.3 along b and 80.0 along c, with a harmonic mean of 61.3.", "The remaining notes are on the crystal's structure and ground state.", "The crystal lies 89 meV per atom above another structure of this formula, a measured one (COD 1537740) in space group Fm-3m."]}, "run_times": {"this_property": ["r²SCAN single point with band energies, 5 runs (12 atoms, 200 k-points): from 4 s (bands at 69 k-points) to 15 s (bands at 405 k-points) on 16 vCPUs (AMD EPYC), summing to 53 s.", "BoltzTraP2, band interpolation and Boltzmann transport, 3 runs (12 atoms, 9 bands): from 5 s (164 irreducible k-points) to 7 s (69 irreducible k-points) on 4 vCPUs (Intel Xeon), summing to 17 s.", "Together these used 15 vCPU-minutes."]}}